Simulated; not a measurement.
{"formula": "WTe3O12", "space_group": "P-1", "property": "spin–orbit splittings at the band edges", "method": {"name": "r²SCAN with spin–orbit coupling", "program": "dft", "known_error": "In our tests on 11 semiconductors with no atom heavier than tellurium, r²SCAN's split-off energies were typically 5% under the measured ones (in Carrier and Wei, arXiv:cond-mat/0403409), while its gaps are usually too narrow, and its spin splittings have had only one test against measurement (Sakano et al., arXiv:1205.3005)."}, "notes": ["The bands, and so the gap, were made self-consistent with spin–orbit coupling, with no atom moved.", "The crystal has an inversion, which with time reversal keeps every level twofold, so no band's spins are split.", "Coordinates of k are in the reciprocal axes of the conventional cell.", "The remaining notes are on the crystal's structure and ground state.", "The gap in r²SCAN is typically 20 to 30% too narrow, by our tests."], "structure": {"cell": {"a": 4.995, "b": 5.232, "c": 7.232, "alpha": 86.32, "beta": 89.95, "gamma": 89.98}, "sites": [["W", "1a", 0, 0, 0], ["Te", "1b", 0, 0, 0.5], ["Te", "1e", 0.5, 0.5, 0], ["Te", "1h", 0.5, 0.5, 0.5], ["O", "2i", 0.1151, 1.0016, 0.7497], ["O", "2i", 0.1857, 0.3141, 0.4337], ["O", "2i", 0.1926, 0.6922, 0.0577], ["O", "2i", 0.3081, 0.1913, 0.0557], ["O", "2i", 0.3147, 0.8138, 0.434], ["O", "2i", 0.3696, 0.5009, 0.7496]], "relaxed_in": "r²SCAN", "starting_structure": "a calculated one from the Materials Project"}, "values": {"r²SCAN_gap_without_the_coupling_eV": 2.5, "r²SCAN_gap_with_the_coupling_eV": 2.51, "valence_top_at": "near k = (0.08, 0.04, −0.12)", "conduction_bottom_at": "Γ", "valence_spin_splitting_meV": 0, "valence_spin_splitting_coefficient_α_eV_Å": 0, "conduction_spin_splitting_meV": 0, "conduction_spin_splitting_coefficient_α_eV_Å": 0}, "ground_state": {"method": "r²SCAN", "program": "dft", "energy_above_hull_meV_per_atom": 12, "magnetic_order": "none"}, "notes_on_the_results": {"notes": ["Without the coupling, neither edge is a threefold level that lies clear of the other bands, so no split-off energy is given."]}, "run_times": {"this_property": ["r²SCAN+SOC single point with band energies (16 atoms, 60 k-points, with a search for the band edges over many further k-points): 15 s on 16 vCPUs (AMD EPYC)."]}}